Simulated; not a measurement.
{"step": "SiCl2CH3* → SiClCH3* + Cl*", "face": "NiSi(111)", "about": "Part of a network of reactions for the thermal atomic layer deposition of NiSi on itself. The slab was cut from the crystal at rev-vdW-DF2's lattice (a = 5.156, b = 3.364, c = 5.600 Å), and is 8.2 Å thick, with its lowest 57% of atoms held and Ni and Si outermost. In rev-vdW-DF2 it had the lowest surface energy, by only 1 to 3%, of 39 endings of 9 low-index faces that aren't polar, each in its smallest cell, at chemical potentials midway between those of the film's equilibria with its two neighbouring solids. In rev-vdW-DF2's tests of this slab with Cl, CO and an adatom, a finer k-mesh than the energies' moved an energy of adsorption by up to 0.01 eV (0.8%), a wider cell (where the site was the same) by 0.009 eV (0.7%), and more held layers by 0.03 eV (2.3%), where the percentages are of those energies' mean size.", "method": "Plane-wave PAW DFT in our DFT code. rev-vdW-DF2 made the structures and vibrations, from starts that learned potentials proposed, and r²SCAN+rVV10, optB88-vdW and RPBE are single points on those structures. optB88-vdW is close kin to rev-vdW-DF2, so their agreement shows little, and RPBE has no dispersion, so it binds large fragments too weakly. A star marks what is adsorbed. Each fragment is alone in its cell on a clean face, where a film that grows is crowded and rough. Energies are electronic, with no zero-point energy unless they say so. The slab is Ni42Si48, with its lowest 51 atoms held, in a cell of 1.16 nm² by 25 Å, with a dipole correction. Its k-mesh is 2×2 shifted for structures and 3×3 shifted for energies, which are extrapolated from a Gaussian smearing of 0.2 eV. Each energy had a search for lower electronic states. rev-vdW-DF2's also tested for a magnet, and the other methods have spin only where it found one. Wavenumbers are with the slab held still, so by the reduced mass the stretch of a bond to one of its atoms is too low, by up to about half where that atom is much the lighter. Reactants and products are each at their lowest found, and apart, from runs that aren't among those timed here. Atoms count as bonded within 1.22 times the sum of their covalent radii plus 0.1 Å, and hollows of different stacking aren't told apart.", "search": "The learned potential PET-MAD began 18 scans and 40 guesses with the bonds half made, and refined the lowest, which it also tried at 24 other places. Another learned potential climbed from 32 copies of the lowest tops. DFT tried 3 of the lowest paths, and a lower one may exist. Moves between sites and conformers are taken to be faster than the step. One calculator jumped between all these structures, which is the likely cause of any warning on its trajectory's energy.", "known_errors": ["Against 15 barriers of small molecules on Ru, Rh, Ir and NiAl, derived from measurements (three are those of functionals that match molecular beams, one of them RPBE), the mean absolute error was 0.41 eV (46% of the mean size) in rev-vdW-DF2, 0.50 (55%) in r²SCAN+rVV10, 0.35 (39%) in optB88-vdW and 0.16 (18%) in RPBE. On average rev-vdW-DF2 put the 7 from the gas 0.56 eV (77%) too low, the 5 splittings on the surface 0.29 eV (31%) too low and the 3 recombinations 0.28 eV (22%) too high. In rev-vdW-DF2, 29 differences between them of over 0.2 eV (0.87 on average) were 58% off, and 86% had the right sign. So rev-vdW-DF2 missed our pass mark (0.2 eV and 25%, with differences under 50% off and 85% right in sign). RPBE met it. Trends between faces are barely tested. No measured case had a halogen, a precursor or a large ligand, or was on Mo or a silicide.", "A random 162 steps were searched again on PET-MAD alone, about three times as hard and from another seed. In rev-vdW-DF2 its top was over 0.1 eV lower (about 14% of a typical barrier) in 24, and that much higher in 11. Only 10 of the lower ones were converged saddles that lead to the products, and those were at most 0.5 eV lower.", "As a test of the program alone, VASP made r²SCAN+rVV10 single points on the same structures for 1099 steps of smaller fragments without spin. Its barriers differed from our DFT code's by a mean 0.004 eV (0.6% of their mean size), and by at most 0.03."], "outcome": "The top is a saddle that was converged on DFT's forces, with a negative curvature along its mode. DFT relaxations from its two sides gave the structures before and after it. Those could stop at 0.05 eV/Å, so either may be a shelf and no true minimum.", "top_above_the_reactants_eV": {"rev-vdW-DF2": 0.25, "r²SCAN+rVV10": 0.23, "optB88-vdW": 0.31, "RPBE": 0.4, "range": "0.17 eV, 57% of their mean size (0.08 eV without RPBE)"}, "reaction_energy_eV": {"rev-vdW-DF2": -0.52, "r²SCAN+rVV10": -0.61, "optB88-vdW": -0.47, "RPBE": -0.49, "range": "0.14 eV, 27% of their mean size (0.14 eV without RPBE)", "signs": "agree"}, "rates": {"about": "By transition-state theory, at kT/h over the highest in free energy of the top and the two sides, with no tunnelling, diffusion or count of equivalent paths. Where two fragments meet, a constant is per site, and is to be multiplied by both coverages. The adsorbate's atoms vibrate harmonically on a rigid slab, with imaginary modes and those under 50 cm⁻¹ raised to that, which understates the entropy of what is loosely bound.", "°C": [200, 300, 400], "forward": {"rev-vdW-DF2_zero_point_change_to_the_top_eV": -0.03, "rev-vdW-DF2_prefactor_over_the_top_at_300_°C_per_s": "5.1e+12", "log10_rate_constant_per_s": {"rev-vdW-DF2": [10.4, 10.8, 11.1], "r²SCAN+rVV10": [10.5, 10.9, 11.2], "optB88-vdW": [9.7, 10.2, 10.6], "RPBE": [8.7, 9.4, 9.9], "range": [1.8, 1.5, 1.3], "range_without_RPBE": [0.8, 0.7, 0.6]}}, "backward": {"rev-vdW-DF2_zero_point_change_to_the_top_eV": -0.02, "rev-vdW-DF2_prefactor_over_the_top_at_300_°C_per_s": "5.2e+12", "log10_rate_constant_per_s": {"rev-vdW-DF2": [4.7, 6.1, 7.1], "r²SCAN+rVV10": [3.8, 5.4, 6.5], "optB88-vdW": [4.5, 5.9, 7.0], "RPBE": [3.4, 5.0, 6.2], "range": [1.3, 1.1, 0.9], "range_without_RPBE": [0.9, 0.7, 0.6]}}}, "in_rev-vdW-DF2": {"apart": {"SiCl2CH3*": "Si to 1 Si", "SiClCH3*": "Si to 2 Si", "Cl*": "Cl to 1 Si"}, "along_the_path": {"before": {"eV_against_the_top_on_the_structures_mesh": -0.12, "parting_Si5–Cl6_Å": 2.33, "bonded": "Si to 1 Ni and 1 Si; Cl to 1 Si"}, "top": {"eV_against_the_top_on_the_structures_mesh": 0.0, "parting_Si5–Cl6_Å": 2.98, "bonded": "Si to 1 Ni; Cl to 1 Si"}, "after": {"eV_against_the_top_on_the_structures_mesh": -0.34, "parting_Si5–Cl6_Å": 3.92, "bonded": "Si to 1 Ni and 1 Si; Cl to 1 Si"}}, "at_the_top": {"bonds_to_the_slab_Å": {"Si5–Ni(s)": [2.14], "Cl6–Si(s)": [2.16]}, "own_bonds_Å": {"C1–H2": 1.1, "C1–H3": 1.1, "C1–H4": 1.1, "C1–Si5": 1.87, "Si5–Cl7": 2.08}, "bader_charge_e": -0.33, "bader_charges_e": {"C1": -0.74, "H2": 0.03, "H3": 0.05, "H4": 0.04, "Si5": 1.75, "Cl6": -0.72, "Cl7": -0.74}, "work_function_eV": {"clean": 4.92, "with_it": 4.72}, "d_band_centre_of_the_bonded_atoms_when_clean_eV": -2.02, "largest_move_of_a_slab_atom_Å": 0.11, "wavenumbers_cm-1": "60i 37 55 71 91 111 125 157 188 280 294 513 686 717 783 1221 1379 1385 2932 3008 3038", "structure_Å": "C1 0.00 0.00 2.90; H2 0.38 0.90 2.40; H3 -0.35 0.26 3.91; H4 0.82 -0.73 2.99; Si5 -1.38 -0.78 1.91; Cl6 -2.93 1.76 2.13; Cl7 -2.33 -2.07 3.23; Ni(s) -1.77 -0.73 -0.20; Si(s) -2.40 1.53 0.04"}}, "run_times": ["a search for a fragment's poses with the learned potential PET-MAD (97 atoms): 393 s on 16 vCPUs (AMD EPYC).", "a search for a step's saddles with the learned potential PET-MAD (97 atoms): 671 s on 16 vCPUs (AMD EPYC).", "rev-vdW-DF2 search for a saddle and its ends in our DFT code, with the learned potential PET-MAD choosing the steps, 2 runs (97 atoms): 419 to 446 s each on 16 vCPUs (AMD EPYC).", "rev-vdW-DF2 relaxation of a slab in our DFT code (90 atoms): 40 s on 16 vCPUs (AMD EPYC).", "rev-vdW-DF2 single point on a slab in our DFT code, with a search for lower electronic states, 3 runs (90 to 97 atoms): 27 to 427 s each on 16 vCPUs (AMD EPYC).", "r²SCAN+rVV10 single point on a slab in our DFT code, with a search for lower electronic states, 2 runs (90 to 97 atoms): 126 to 177 s each on 16 vCPUs (AMD EPYC).", "optB88-vdW single point on a slab in our DFT code, with a search for lower electronic states, 2 runs (90 to 97 atoms): 44 to 78 s each on 16 vCPUs (AMD EPYC).", "RPBE single point on a slab in our DFT code, with a search for lower electronic states, 2 runs (90 to 97 atoms): 29 to 41 s each on 16 vCPUs (AMD EPYC).", "searches for saddles and their ends with a learned potential, and not DFT (97 atoms): 19 s on one shared H100.", "rev-vdW-DF2 force constants of an adsorbate by finite differences in our DFT code, 2 runs (97 atoms): 382 to 615 s each on 16 vCPUs (AMD EPYC)."]}